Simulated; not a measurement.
{"step": "AlH2I* → AlHI* + H*", "face": "D0₂₃-ZrAl₃(110)", "about": "Part of a network of reactions for the thermal atomic layer deposition of ZrAl3 on itself. The slab was cut from the crystal at rev-vdW-DF2's lattice (a = 4.007, c = 17.296 Å), and is 8.6 Å thick, with its lowest 57% of atoms held and Al outermost. In rev-vdW-DF2 it had the lowest surface energy of 26 endings of 5 low-index faces that aren't polar, each in its smallest cell, at chemical potentials midway between those of the film's equilibria with its two neighbouring solids. In rev-vdW-DF2's tests of this slab with Cl, CO and an adatom, a finer k-mesh than the energies' moved an energy of adsorption by up to 0.03 eV (1.9%), a wider cell (where the site was the same) by 0.01 eV (0.7%), and more held layers by 0.05 eV (3.6%), where the percentages are of those energies' mean size. The film is taken to be this form of the crystal, though it may grow in another, or be amorphous.", "method": "Plane-wave PAW DFT in our DFT code. rev-vdW-DF2 made the structures and vibrations, from starts that learned potentials proposed, and r²SCAN+rVV10, optB88-vdW and RPBE are single points on those structures. optB88-vdW is close kin to rev-vdW-DF2, so their agreement shows little, and RPBE has no dispersion, so it binds large fragments too weakly. A star marks what is adsorbed. Each fragment is alone in its cell on a clean face, where a film that grows is crowded and rough. Energies are electronic, with no zero-point energy unless they say so. The slab is Al66Zr18, with its lowest 48 atoms held, in a cell of 1.47 nm² by 25 Å, with a dipole correction. Its k-mesh is 2×2 shifted for structures and 3×3 shifted for energies, which are extrapolated from a Gaussian smearing of 0.2 eV. Each energy had a search for lower electronic states. rev-vdW-DF2's also tested for a magnet, and the other methods have spin only where it found one. Wavenumbers are with the slab held still, so by the reduced mass the stretch of a bond to one of its atoms is too low, by up to about half where that atom is much the lighter. Reactants and products are each at their lowest found, and apart, from runs that aren't among those timed here. Free molecules and solids were relaxed in rev-vdW-DF2 too, in cells and meshes of their own, and each method has one cutoff for them and the slab. Atoms count as bonded within 1.22 times the sum of their covalent radii plus 0.1 Å, and hollows of different stacking aren't told apart.", "search": "The learned potential PET-MAD began 18 scans and 40 guesses with the bonds half made, and refined the lowest, which it also tried at 24 other places. Another learned potential climbed from 32 copies of the lowest tops. DFT tried 4 of the lowest paths, and a lower one may exist. Moves between sites and conformers are taken to be faster than the step. One calculator jumped between all these structures, which is the likely cause of any warning on its trajectory's energy.", "known_errors": ["Against 15 barriers of small molecules on Ru, Rh, Ir and NiAl, derived from measurements (three are those of functionals that match molecular beams, one of them RPBE), the mean absolute error was 0.41 eV (46% of the mean size) in rev-vdW-DF2, 0.50 (55%) in r²SCAN+rVV10, 0.35 (39%) in optB88-vdW and 0.16 (18%) in RPBE. On average rev-vdW-DF2 put the 7 from the gas 0.56 eV (77%) too low, the 5 splittings on the surface 0.29 eV (31%) too low and the 3 recombinations 0.28 eV (22%) too high. In rev-vdW-DF2, 29 differences between them of over 0.2 eV (0.87 on average) were 58% off, and 86% had the right sign. So rev-vdW-DF2 missed our pass mark (0.2 eV and 25%, with differences under 50% off and 85% right in sign). RPBE met it. Trends between faces are barely tested. No measured case had a halogen, a precursor or a large ligand, or was on Mo or a silicide.", "In all 26 whole reactions that were checked against tabulated enthalpies (of metal halides, carbonyls and RuO₄), all four methods put the way from the gaseous precursor to the film too far uphill, by a mean 1.6 to 1.9 eV a molecule (47% to 57% of the mean size). Their spread doesn't show this error, and how it's shared among the steps is unknown.", "A random 162 steps were searched again on PET-MAD alone, about three times as hard and from another seed. In rev-vdW-DF2 its top was over 0.1 eV lower (about 14% of a typical barrier) in 24, and that much higher in 11. Only 10 of the lower ones were converged saddles that lead to the products, and those were at most 0.5 eV lower.", "As a test of the program alone, VASP made r²SCAN+rVV10 single points on the same structures for 1099 steps of smaller fragments without spin. Its barriers differed from our DFT code's by a mean 0.004 eV (0.6% of their mean size), and by at most 0.03."], "outcome": "The top is a saddle that was converged on DFT's forces, with a negative curvature along its mode. DFT relaxations from its two sides gave the structures before and after it. Those could stop at 0.05 eV/Å, so either may be a shelf and no true minimum.", "top_above_the_reactants_eV": {"rev-vdW-DF2": 0.37, "r²SCAN+rVV10": 0.42, "optB88-vdW": 0.38, "RPBE": 0.35, "range": "0.07 eV, 18% of their mean size (0.05 eV without RPBE)"}, "top_above_the_free_molecule_eV": {"rev-vdW-DF2": -1.95, "r²SCAN+rVV10": -2.13, "optB88-vdW": -1.88, "RPBE": -1.42, "range": "0.71 eV, 38% of their mean size (0.25 eV without RPBE)", "signs": "agree"}, "reaction_energy_eV": {"rev-vdW-DF2": 0.2, "r²SCAN+rVV10": 0.23, "optB88-vdW": 0.22, "RPBE": 0.16, "range": "0.07 eV, 35% of their mean size (0.03 eV without RPBE)", "signs": "agree"}, "rates": {"about": "By transition-state theory, at kT/h over the highest in free energy of the top and the two sides, with no tunnelling, diffusion or count of equivalent paths. Where two fragments meet, a constant is per site, and is to be multiplied by both coverages. The adsorbate's atoms vibrate harmonically on a rigid slab, with imaginary modes and those under 50 cm⁻¹ raised to that, which understates the entropy of what is loosely bound.", "°C": [200, 300, 400], "forward": {"rev-vdW-DF2_zero_point_change_to_the_top_eV": -0.06, "rev-vdW-DF2_prefactor_over_the_top_at_300_°C_per_s": "1.6e+13", "log10_rate_constant_per_s": {"rev-vdW-DF2": [9.8, 10.5, 11.0], "r²SCAN+rVV10": [9.3, 10.0, 10.6], "optB88-vdW": [9.7, 10.4, 10.9], "RPBE": [10.1, 10.7, 11.1], "range": [0.8, 0.7, 0.5], "range_without_RPBE": [0.5, 0.5, 0.4]}}, "backward": {"rev-vdW-DF2_zero_point_change_to_the_top_eV": -0.03, "rev-vdW-DF2_prefactor_over_the_top_at_300_°C_per_s": "9.4e+12", "log10_rate_constant_per_s": {"rev-vdW-DF2": [11.4, 11.7, 11.9], "r²SCAN+rVV10": [11.2, 11.6, 11.8], "optB88-vdW": [11.6, 11.9, 12.1], "RPBE": [11.2, 11.6, 11.8], "range": [0.4, 0.3, 0.3], "range_without_RPBE": [0.4, 0.3, 0.3]}}, "from_the_gas": {"about": "Of an ideal gas that is trapped at every collision, and then either leaves or takes this step, on 15 sites a nm².", "collisions_per_site_and_s_at_10_Pa": [6500.0, 5900.0, 5400.0], "log10_chance_per_collision": {"rev-vdW-DF2": [0.0, 0.0, 0.0], "r²SCAN+rVV10": [0.0, 0.0, 0.0], "optB88-vdW": [0.0, 0.0, 0.0], "RPBE": [0.0, 0.0, 0.0], "range": [0.0, 0.0, 0.0], "range_without_RPBE": [0.0, 0.0, 0.0]}}}, "in_rev-vdW-DF2": {"apart": {"AlH2I*": "Al to 2 Al and 1 Zr; H to 1 Al (×2)", "AlHI*": "Al to 3 Al and 1 Zr; H to 1 Al", "H*": "H to 2 Al"}, "along_the_path": {"before": {"eV_against_the_top_on_the_structures_mesh": -0.26, "parting_Al1–H3_Å": 1.81, "bonded": "Al to 4 Al and 1 Zr; H to 1 Al (×2)"}, "top": {"eV_against_the_top_on_the_structures_mesh": 0.0, "parting_Al1–H3_Å": 3.01, "bonded": "Al to 3 Al and 1 Zr; H to 1 Al (×2)"}, "after": {"eV_against_the_top_on_the_structures_mesh": -0.16, "parting_Al1–H3_Å": 3.58, "bonded": "Al to 3 Al and 1 Zr; H to 1 Al; H to 2 Al"}}, "at_the_top": {"bonds_to_the_slab_Å": {"Al1–Al(s)": [2.66, 2.9, 2.92], "Al1–Zr(s)": [2.73], "H2–Al(s)": [1.79], "H3–Al(s)": [1.65]}, "own_bonds_Å": {"Al1–H2": 1.78, "Al1–I4": 2.53}, "bader_charge_e": -1.39, "bader_charges_e": {"Al1": 0.88, "H2": -0.86, "H3": -0.71, "I4": -0.7}, "work_function_eV": {"clean": 4.21, "with_it": 4.59}, "d_band_centre_of_the_bonded_atoms_when_clean_eV": 1.24, "largest_move_of_a_slab_atom_Å": 0.18, "wavenumbers_cm-1": "286i 17 23 79 153 222 375 401 524 1094 1230 1592", "structure_Å": "Al1 0.00 0.00 1.18; H2 -0.12 1.74 1.52; H3 2.98 -0.21 1.54; I4 -0.66 -1.08 3.36; Zr(s) 0.11 -0.45 -1.52; Al(s) 2.54 -0.93 0.13; Al(s) -2.51 0.10 -0.32; Al(s) -0.46 2.25 -0.16"}}, "notes": ["No barrier was sought between the gas and its adsorbed state."], "run_times": ["a search for a fragment's poses with the learned potential PET-MAD (88 atoms): 187 s on 16 vCPUs (Intel Xeon).", "a search for a step's saddles with the learned potential PET-MAD (88 atoms): 736 s on 16 vCPUs (Intel Xeon).", "rev-vdW-DF2 search for a saddle and its ends in our DFT code, with the learned potential PET-MAD choosing the steps, 2 runs (88 atoms): 516 to 580 s each on 16 vCPUs (Intel Xeon).", "rev-vdW-DF2 relaxation of a slab in our DFT code (84 atoms): 34 s on 16 vCPUs (Intel Xeon).", "rev-vdW-DF2 single point on a slab in our DFT code, with a search for lower electronic states, 3 runs (84 to 88 atoms): 63 to 272 s each on 16 vCPUs (AMD EPYC, Intel Xeon).", "r²SCAN+rVV10 single point on a slab in our DFT code, with a search for lower electronic states, 2 runs (84 to 88 atoms): 99 to 238 s each on 16 vCPUs (AMD EPYC, Intel Xeon).", "optB88-vdW single point on a slab in our DFT code, with a search for lower electronic states, 2 runs (84 to 88 atoms): 56 to 97 s each on 16 vCPUs (AMD EPYC, Intel Xeon).", "RPBE single point on a slab in our DFT code, with a search for lower electronic states, 2 runs (84 to 88 atoms): 24 to 31 s each on 16 vCPUs (AMD EPYC).", "searches for saddles and their ends with a learned potential, and not DFT (88 atoms): 24 s on one shared H100.", "rev-vdW-DF2 force constants of an adsorbate by finite differences in our DFT code (88 atoms): 239 s on 16 vCPUs (AMD EPYC)."]}